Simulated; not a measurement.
{"formula": "MnInZrF7", "space_group": "Cmcm", "property": "electronic permittivity and Born charges", "method": {"name": "HSE06 perturbation theory, with the ions held, on the structure from r²SCAN+U (U = 1.7 eV on Mn), in its magnetic order and averaged over that order's domains", "program": "dft", "known_error": "In our tests of HSE06 on 15 magnetic insulators, beside four in which it gave no value or didn't finish, the electronic permittivity was typically 6% from the measured one, and no crystal's mean error was much over 10%, except in two compounds of Eu, whose values were 20 and 51% too high."}, "notes": ["The indices and the reflectance, at normal incidence, hold well below the gap and above the vibrations, and the polarisability is by Clausius and Mossotti's relation. A single permittivity is a mean over directions, and the single index and the reflectance follow from the mean electronic permittivity. The principal indices are listed lowest first, and the birefringence is their spread.", "Tensors have x along a and y in the plane of a and b, and a Born tensor is that of the atom at its site's listed position, with a row for each direction of the field. An element's sites are numbered in the structure's order.", "The remaining notes are on the crystal's structure and ground state.", "In our tests on five chlorides and bromides, the gap in r²SCAN with a U was up to 1.5 eV too narrow. We have tested no fluoride, whose gap may be several eV too narrow.", "r²SCAN+U can choose the wrong magnetic order, or give one to a crystal that really has none."], "caution": "Some of these results are doubtful; see the notes after them.", "structure": {"cell": {"a": 6.68, "b": 10.944, "c": 8.29}, "sites": [["Mn", "4c", 0, 0.3082, 0.25], ["In", "4a", 0, 0, 0], ["Zr", "4c", 0, 0.6904, 0.25], ["F", "4c", 0, 0.5042, 0.25], ["F", "8f", 0, 0.3003, 0.506], ["F", "8g", 0.1825, 0.848, 0.25], ["F", "8g", 0.1975, 0.141, 0.25]], "relaxed_in": "r²SCAN+U (U = 1.7 eV on Mn)", "starting_structure": "a calculated one from the Open Quantum Materials Database"}, "values": {"electronic_permittivity": 2.64, "refractive_index": 1.62, "principal_refractive_indices": [1.613, 1.624, 1.635], "birefringence": 0.023, "reflectance_below_the_gap": 0.057, "electronic_polarisability_Å3_per_formula_unit": 12.8, "electronic_permittivity_tensor": [[2.6, 0, 0], [0, 2.67, 0], [0, 0, 2.64]], "born_charges_e": [{"site": "Mn", "mean": 2.62, "tensor": [[2.78, 0, 0], [0, 2.57, 0], [0, 0, 2.53]]}, {"site": "In", "mean": 1.76, "tensor": [[1.22, 0, 0], [0, 1.78, -0.03], [0, -0.03, 2.29]]}, {"site": "Zr", "mean": 4.83, "tensor": [[4.96, 0, 0], [0, 4.98, 0], [0, 0, 4.56]]}, {"site": "F1", "mean": -1.26, "tensor": [[-0.81, 0, 0], [0, -2.32, 0], [0, 0, -0.67]]}, {"site": "F2", "mean": -1.31, "tensor": [[-0.73, 0, 0], [0, -0.87, -0.05], [0, -0.05, -2.32]]}, {"site": "F3", "mean": -1.31, "tensor": [[-1.4, -0.1, 0], [-0.23, -1.53, 0], [0, 0, -1.01]]}, {"site": "F4", "mean": -1.36, "tensor": [[-1.94, -0.35, 0], [-0.33, -1.11, 0], [0, 0, -1.02]]}]}, "ground_state": {"method": "r²SCAN+U", "program": "dft", "energy_above_hull_meV_per_atom": 12, "magnetic_order": "antiferromagnetic", "kind_of_order_is_decided_in_this_method": false}, "notes_on_the_results": {"notes": ["The structure's stability wasn't tested in HSE06. In r²SCAN+U a vibration at Γ is imaginary, at 58i cm⁻¹.", "The remaining notes are on the crystal's structure and ground state.", "The magnetic order is undecided, since the lowest states are too close to rank with confidence."]}, "run_times": {"this_property": ["HSE06 single point (40 atoms, 6 k-points, spin-polarised): 24 s on 16 vCPUs (AMD EPYC).", "HSE06 DFPT permittivity and Born charges with their ground state (40 atoms, 6 k-points, further k-points of its own for the field's response, spin-polarised): 18 min on 32 vCPUs (Intel Xeon).", "Together these used 9.7 vCPU-hours."]}}